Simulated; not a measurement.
{"title": "A matched pair for the selective deposition of HfO₂: Hf(OiPr)₄, with aniline as the inhibitor, on Cu(111) and on HfO₂", "precursor": "Hf(OiPr)₄ [tetraisopropoxohafnium]", "inhibitor": "aniline", "co-reactant": "H₂O [water]", "series": ["Selective deposition: each precursor, after aniline, on two surfaces. The first is bare Cu(111), and the second is amorphous HfO₂ with 6.7 OH per nm²", "Selective deposition: Hf(OiPr)₄ [tetraisopropoxohafnium], after each inhibitor, on two surfaces. The first is bare Cu(111), and the second is amorphous HfO₂ with 6.7 OH per nm²"], "method": "Plane-wave PAW DFT, on periodic slabs. Learned potentials quenched any glass and proposed the poses and paths, and r²SCAN+rVV10 refined the lowest, so it gives the structures, bond lengths and charges. The other functionals' energies are single points on those structures, with hybrids only where the slab has a gap. A lower pose or path may exist, and only a few sorts of first reaction were searched. On a layer those were up to three sorts at what is left of the surface, and one attack on the inhibitor.", "known_errors": "Such calculations failed our test of whether they predict a measured selectivity. A kinetic rule, which we fixed beforehand, turned their energies into a call of growth on one surface, on the other, or with no selectivity. It was right for 22 of 50 published cases (44%), where always saying “no selectivity” is right for 25. Of the 25 selective cases it got 6 and had 3 backwards, and it called 9 of the other 25 selective. Where all the functionals agreed it was right for 19 of 38. On 24 further cases it got 11, as does that same guess. This tests the slabs, the energies and that rule together, and says nothing of any one energy's accuracy. The simpler comparisons of rates that are given here weren't tested themselves, and neither they nor the methods' agreement should be read as a forecast of whether or where a film grows. Each surface is one small, ideal patch, which is taken to stay as it is. A rate is that of the most reactive site that was found, however scarce, so a face with few such sites can seem as reactive as one with many. Steps, grain boundaries, dirt, later reactions, the precursor's decomposition in the gas and the growth of nuclei are left out, so a ratio of first steps' rates isn't a film's selectivity. This method's transition states missed our check against measurements: r²SCAN+rVV10 put 18 of 19, mostly of small molecules on silicon and metals, lower against the gas than experiments do, and was off by 0.38 eV on average (76% of their mean size, or 3.7 decades in a rate at 250 °C), and rev-vdW-DF2 by 0.30 eV (59%). A second check judged r²SCAN+rVV10's mean errors by pass marks that we fixed beforehand. Its measurements are mostly of small molecules, and its desorptions mostly of weakly bound ones, near 200 K. The 55 free-energy barriers to desorption from metals were 22% off, mostly too high, which passes, but is no better than guessing one value for all (rev-vdW-DF2 was 30% off, mostly too low, and misses). Without Au and Ag r²SCAN+rVV10's error is 32%, which would miss. The 31 on bare oxides and graphite were 18% off, which passes (rev-vdW-DF2 was 29% off, and misses). The 20 prefactors of desorption were 1.5 decades off, mostly too high, which only just passes, but is no better than guessing one value for all. The 16 free-energy barriers to a first reaction on metals were 26% off, mostly too low, which misses (rev-vdW-DF2 was 26% off, mostly too low, and misses). The 14 free-energy barriers to a layer's decomposition on metals were 51% off, mostly too high, which misses, and is no better than guessing one value for all (rev-vdW-DF2 was 50% off, and misses). The worst was four times too high, in a perfect layer that left its fragments no free site, and 3 more layers gave no value. The 10 chances that a precursor reacts at a collision were 4.2 decades off, too high in 8, which misses, and is no better than guessing one value for all (rev-vdW-DF2 was 4.0 decades off, too high in 8, and misses). About half of those references are our estimates from the dose that saturates a face, whereas the calculation is for its best site. The 12 chances that H₂ or CH₄ reacts at a collision with a metal were 1.6 decades off, too high in 12, which passes (rev-vdW-DF2 was 1.0 decades off, too high in 10, and passes). The 43 full layers' densities were 27% off, which misses. On metals the outcome was right for 42 of 43 molecules that react on heating, and 18 of 27 that leave whole, which misses. Another 5 of its slowest cases hadn't ended. No rate was checked for a precursor of Mo, Ru or Hf, on a native oxide, or for any precursor on a layer.", "definitions": "Energies are electronic ones, in eV, with no zero-point term. A binding energy, a top and a reaction energy count from the surface and the molecule apart, and are negative where they lie lower. A reaction's top is its highest saddle, or what stands in for one, and its products may lie higher still. Its barrier is that top above the whole molecule's bound state, as it's given. No barrier was searched between that state and the gas or a path's start, so the desorption barrier is taken as the binding's size. A reaction's values are those of the site where its path was followed, and its product may lie lower at another. A table of the fastest reaction's rates takes each method's own fastest at each temperature. But on a layer each reaction's way in from the gas was followed too, and gives the top where it's the harder step. A layer's loss counts from the intact layer, with any co-reactant apart. It's that of one of the better-held molecules, so a weaker one may go sooner, and the last ones later. A method that has no value for it is given r²SCAN+rVV10's in the fates. Those and the uptakes are a freshly dosed layer's, before any co-reactant. A star marks what is bound to the surface, and ·H a molecule or ligand that has taken up a hydrogen.", "rates": {"about": "Rates are by transition-state theory, from each named method's energies on r²SCAN+rVV10's structures, with a value for each temperature. The spread is the range of the methods' logarithms. rev-vdW-DF2 and optB88-vdW are close kin, so their agreement shows little. Gases are ideal, with their translation, rigid rotation, symmetry number and spin. Calculated vibrations are r²SCAN+rVV10's harmonic ones, of the whole molecule and of the surface's light atoms that it engages. A small imaginary one counts as real, and any under 50 cm⁻¹ is raised to that. Estimated vibrations come from a rule of ours, which turns a gas's rigid motions into soft vibrations and is fitted to calculated ones, so their prefactors are only typical ones. On 919 calculated states, most of them outside that fit, it misses the free energy's thermal part by 12% on average (about 13-fold in a rate at 280 °C), and by far more with bulky ligands, so it's shifted to match a like calculated state where there is one. For a bulky precursor that is bonded or reacting on an insulator's layer, that shift instead comes from fits of ours to how tightly its structure is held, made on about 4,000 calculated states. With each face left out in turn, they miss those states' thermal part by 5% on average (about threefold in a rate at 250 °C). They're less sure in the most crowded states, and at a top that is no saddle. On a conductor's layer the same fits are used, and are less sure, since they were made on insulators. They're corrected there by half of their mean miss on the clean face, for that precursor or else for others. Every site is taken to cover 0.2 nm², to match the calculated one, to ignore its neighbours and to trap each molecule that strikes it while it's empty. Desorption follows from that by detailed balance. “At once” marks a constant over kT/h, about 10¹³ s⁻¹, where this theory fails and no spread is given. A reaction's rate is how fast an unreacted site is converted for good, if that were its only reaction. A product can fall back until its by-product leaves, or until a further step uses it up, which is assumed to take a second. Only the time that a site spends unreacted is counted, so a rate can exceed that step's. A layer's group that leaves as a molecule counts as lost only once it's in the gas. An H atom that splits off an arriving molecule on a metal is assumed not to return. The rate includes the wait for a molecule, so it can't exceed the collisions, and methods that all reach that limit may still differ on the barrier. Tunnelling, other conformers and a weakly bound molecule's free gliding are left out, so the spread isn't the whole error. These are single steps on an ideal face, and not rates of growth.", "celsius": [150, 250, 350], "pressures_Pa": {"precursor": 10, "inhibitor": 100, "co-reactant": 100}}, "surfaces": {"Cu(111)": {"is": "bare Cu(111)", "work_function_eV": {"r²SCAN+rVV10": 4.94}}, "HfO₂": {"is": "amorphous HfO₂ with 6.7 OH per nm²", "note": "This is one patch of 1.2 nm² of one glass, whose sites differ from each other and from other patches'.", "slab's_band_edges_from_the_vacuum_eV": {"r²SCAN+rVV10": {"highest_filled": -5.68, "lowest_empty": -1.39}, "HSE06-D3(BJ)": {"highest_filled": -6.37, "lowest_empty": -1.07}}}}, "precursor_on_the_clean_surfaces": {"Cu(111)": {"cell": "1.48 nm², 108 atoms before the gas, 3×3 k-points and 540 eV", "whole_molecule": {"held_by": "2 bonds between its O and the face's Cu and 3 bonds between its Hf and the face's Cu", "shortest_distances_Å": {"its O to the face's Cu": 2.12, "its Hf to the face's Cu": 3.16}, "its_most_stretched_bond": "Hf–O, by 4%", "bader_charge_of_the_bound_molecule_e": -0.06, "binding_energy_eV": {"r²SCAN+rVV10": -1.99, "rev-vdW-DF2": -1.39}, "vibrations": "calculated", "desorption": {"log10_prefactor_per_second_at_250_C": 19.8, "log10_rate_constant_per_second": {"r²SCAN+rVV10": [-3.6, 0.9, 3.9], "rev-vdW-DF2": [3.6, 6.7, 8.8], "optB88-vdW": [-0.1, 3.7, 6.2], "spread": [7.2, 5.8, 4.9]}}}, "fastest_reaction_by_r²SCAN+rVV10_at_250_C": {"equation": "Hf(OiPr)₄ → C₁₂H₂₇HfO₄* + H*, by C–H scission", "doubts": ["Some of these results are doubtful; see the notes after them."], "sort": "scission of one of its C–H bonds", "lengths_at_its_top_Å": {"C–H, parting": 1.74}, "bader_charge_of_the_gas's_atoms_at_its_end_e": 0.19, "reaction_energy_eV": {"r²SCAN+rVV10": -1.32, "rev-vdW-DF2": -0.68, "optB88-vdW": -0.97, "spread": "0.64 eV (48%)"}, "vibrations": "calculated", "log10_prefactor_per_second_at_250_C": 12.4, "notes_on_the_results": {"doubts": ["By r²SCAN+rVV10 at 250 °C its H could return within a second, so its rate holds only if that H is carried off."]}}, "other_reactions": [{"equation": "Hf(OiPr)₄ → Hf(OiPr)₃* + OiPr*", "r²SCAN+rVV10": {"reaction_energy_eV": -1.75}, "notes_on_the_results": {"doubts": ["At 250 °C its product mostly falls back."]}}]}, "HfO₂": {"cell": "2.39 nm², 210 atoms before the gas, 1×1 k-points and 540 eV", "whole_molecule": {"held_by": "2 bonds between its Hf and the face's O, 1 bond between its O and the face's Hf and 2 hydrogen bonds between its O and the face's H", "shortest_distances_Å": {"its Hf to the face's O": 2.16, "its O to the face's Hf": 2.18, "its O to the face's H": 1.6}, "its_most_stretched_bond": "Hf–O, by 11%", "bader_charge_of_the_bound_molecule_e": 0.02, "binding_energy_eV": {"r²SCAN+rVV10": -3.46, "rev-vdW-DF2": -2.86, "optB88-vdW": -3.36, "HSE06-D3(BJ)": -3.51, "ωB97M-V": -3.6, "spread": "0.74 eV (21%)"}, "vibrations": "calculated", "desorption": {"log10_prefactor_per_second_at_250_C": 23.5, "log10_rate_constant_per_second": {"r²SCAN+rVV10": [-17.0, -9.3, -4.0], "rev-vdW-DF2": [-9.9, -3.5, 0.8], "optB88-vdW": [-8.3, -3.2], "HSE06-D3(BJ)": [-17.6, -9.7, -4.4], "ωB97M-V": [-18.7, -10.6, -5.2]}}}, "fastest_reaction_by_r²SCAN+rVV10_at_250_C": {"equation": "O–H* + Hf(OiPr)₄ → O–Hf(OiPr)₃* + iPrOH", "sort": "exchange of its OiPr with the face's O–H", "lengths_at_its_top_Å": {"O–H, parting": 1.26, "H–O, forming": 1.17, "Hf–O, forming": 2.12}, "reaction_energy_with_the_by_product_in_the_gas_eV": {"r²SCAN+rVV10": -1.94, "optB88-vdW": -1.84, "HSE06-D3(BJ)": -2.01, "ωB97M-V": -2.01}, "the_same_with_the_product_settled_to_a_lower_form_which_the_rates_do_not_use_eV": {"r²SCAN+rVV10": -2.05, "rev-vdW-DF2": -1.64, "optB88-vdW": -1.95, "HSE06-D3(BJ)": -2.12, "ωB97M-V": -2.12, "spread": "0.48 eV (23%)"}, "desorption_barrier_of_the_by_product_eV": {"r²SCAN+rVV10": 0.87, "rev-vdW-DF2": 0.74, "optB88-vdW": 0.89, "HSE06-D3(BJ)": 0.81, "ωB97M-V": 0.94, "spread": "0.20 eV (23%)"}, "vibrations": "calculated", "log10_prefactor_per_second_at_250_C": 12.7}, "other_reactions": [{"equation": "Hf(OiPr)₄ → Hf(OiPr)₃* + OiPr*", "doubts": ["Some of these results are doubtful; see the notes after them."], "r²SCAN+rVV10": {"reaction_energy_eV": -2.81}, "notes_on_the_results": {"doubts": ["At 250 °C its product mostly falls back.", "Its saddle is very loose, or another motion's."]}}]}}, "inhibitor_on_the_clean_surfaces": {"Cu(111)": {"cell": "0.88 nm², 64 atoms before the gas, 4×4 k-points and 510 eV", "whole_molecule": {"held_by": "1 bond between its N and the face's Cu", "shortest_distances_Å": {"its N to the face's Cu": 2.21}, "bader_charge_of_the_bound_molecule_e": 0.06, "binding_energy_eV": {"r²SCAN+rVV10": -1.18, "rev-vdW-DF2": -0.86, "optB88-vdW": -0.96, "spread": "0.32 eV (27%)"}, "vibrations": "calculated", "desorption": {"log10_prefactor_per_second_at_250_C": 17.2, "log10_rate_constant_per_second": {"r²SCAN+rVV10": [4.3, 6.8, 8.4], "rev-vdW-DF2": [8.1, 9.8, 11.0], "optB88-vdW": [6.9, 8.9, 10.2], "spread": [3.8, 3.0, 2.6]}}}, "fastest_reaction_by_r²SCAN+rVV10_at_250_C": {"equation": "aniline → NHPh* + H*, by N–H scission", "doubts": ["Some of these results are doubtful; see the notes after them."], "sort": "scission of its N–H bond", "lengths_at_its_top_Å": {"N–H, parting": 1.62}, "bader_charge_of_the_gas's_atoms_at_its_end_e": -0.78, "reaction_energy_eV": {"r²SCAN+rVV10": -0.78, "rev-vdW-DF2": -0.26, "optB88-vdW": -0.29, "spread": "0.52 eV (67%)"}, "vibrations": "calculated", "log10_prefactor_per_second_at_250_C": 12.5, "notes_on_the_results": {"doubts": ["By r²SCAN+rVV10 at 250 °C its H could return within a second, so its rate holds only if that H is carried off.", "Its reaction energy is that of a lower form of the product, to which no way was calculated."]}}, "other_reactions": [{"equation": "aniline → C₆H₆N* + H*, by C–H scission", "r²SCAN+rVV10": {"reaction_energy_eV": -0.48}}]}, "HfO₂": {"cell": "1.19 nm², 105 atoms before the gas, 1×1 k-points and 540 eV", "whole_molecule": {"held_by": "1 bond between its N and the face's Hf and 1 hydrogen bond between its H and the face's O", "shortest_distances_Å": {"its N to the face's Hf": 2.45, "its H to the face's O": 1.93}, "bader_charge_of_the_bound_molecule_e": 0.05, "binding_energy_eV": {"r²SCAN+rVV10": -1.4, "rev-vdW-DF2": -1.18, "optB88-vdW": -1.42, "HSE06-D3(BJ)": -1.54}, "vibrations": "calculated", "desorption": {"log10_prefactor_per_second_at_250_C": 18.3, "log10_rate_constant_per_second": {"r²SCAN+rVV10": [3.1, 6.0, 8.0], "rev-vdW-DF2": [5.7, 8.1, 9.7], "optB88-vdW": [2.8, 5.8, 7.8], "HSE06-D3(BJ)": [1.4, 4.7, 6.9], "ωB97M-V": [1.9, 5.1, 7.2], "spread": [4.3, 3.4, 2.8]}}}, "fastest_reaction_by_r²SCAN+rVV10_at_250_C": {"equation": "OH* + aniline → NHPh* + H₂O", "sort": "condensation of its N–H with the face's O–H group", "lengths_at_its_top_Å": {"N–H, parting": 1.44, "H–O, forming": 1.11, "Hf–N, forming": 2.28}, "reaction_energy_with_the_by_product_in_the_gas_eV": {"r²SCAN+rVV10": 0.28, "rev-vdW-DF2": 0.39, "optB88-vdW": 0.29, "HSE06-D3(BJ)": 0.1, "ωB97M-V": 0.25, "spread": "0.29 eV (104%)"}, "desorption_barrier_of_the_by_product_eV": {"r²SCAN+rVV10": 0.63, "rev-vdW-DF2": 0.58, "optB88-vdW": 0.65, "HSE06-D3(BJ)": 0.58, "ωB97M-V": 0.6, "spread": "0.07 eV (11%)"}, "vibrations": "calculated", "log10_prefactor_per_second_at_250_C": 13.2}, "other_reactions": [{"equation": "aniline → aniline*, which only swaps a proton with the face", "doubts": ["Some of these results are doubtful; see the notes after them."], "r²SCAN+rVV10": {"reaction_energy_eV": -1.37}, "notes_on_the_results": {"doubts": ["At 250 °C its product mostly falls back.", "Its saddle is very loose, or another motion's.", "Bonds other than its own changed too, and the energies include that.", "Its product is the whole molecule again, so its energy is no scission's, and its rate is only that of the swap."]}}]}}, "inhibitor_layers": {"Cu(111)": {"form": "a layer of C₆H₆N from aniline, held by N–Cu bonds (aniline → C₆H₆N* + ½ H₂)", "height_Å": 6.4, "bonds_to_the_face": {"N–Cu": {"for_each_molecule": 2.0, "mean_Å": 2.04}}, "share_of_the_face_hidden_from_above": 1.0, "widest_opening_from_above_Å": 0.1, "widest_opening_with_one_missing_Å": 1.8, "energy_of_adding_the_first_eV": {"r²SCAN+rVV10": -0.46, "rev-vdW-DF2": -0.1, "optB88-vdW": -0.18, "spread": "0.36 eV (78%)"}, "loss_by_H₂O": {"equation": "C₆H₆N* + H₂O → aniline + OH*", "doubts": ["Some of these results are doubtful; see the notes after them."], "reaction_energy_with_the_by_product_in_the_gas_eV": {"r²SCAN+rVV10": 0.24, "rev-vdW-DF2": 0.18, "optB88-vdW": 0.34, "spread": "0.16 eV (67%)"}, "the_same_with_the_product_settled_to_a_lower_form_which_the_rates_do_not_use_eV": {"r²SCAN+rVV10": 0.1, "rev-vdW-DF2": 0.03, "optB88-vdW": 0.17, "spread": "0.14 eV (140%)"}, "vibrations": "calculated", "log10_rate_per_molecule_per_second": {"r²SCAN+rVV10": [0.7, 0.9, 1.0], "rev-vdW-DF2": [-0.9, -0.4, 0.0], "optB88-vdW": [-0.5, 0.0, 0.3], "spread": [1.6, 1.0]}, "notes_on_the_results": {"doubts": ["The layer is crowded, in that its weakest molecule gains 0.6 eV less than a lone one in r²SCAN+rVV10. Any one molecule's loss can relieve that, so a fast loss may only thin the layer."]}}, "notes_on_the_results": {"doubts": ["At 200 °C, with the inhibitor at 100 Pa and what it gives off at 0.1 Pa, this layer's free energy is about 1.2 eV a cell above that of the clean face, by r²SCAN+rVV10 and a lone molecule's thermal terms. So it would fill only with more of the inhibitor, or less of that gas."]}}, "HfO₂": {"form": "a layer of C₆H₆N from aniline, held by N–Hf bonds, in place of some of the face's OH (aniline + OH* → C₆H₆N* + H₂O)", "molecules_in_the_cell": 5, "molecules_per_nm2": 4.2, "height_Å": 4.2, "bonds_to_the_face": {"N–Hf": {"for_each_molecule": 1.6, "mean_Å": 2.26}}, "share_of_the_face_hidden_from_above": 0.95, "widest_opening_from_above_Å": 1.2, "face's_protons_left_in_the_cell": {"O–H": 3}, "energy_of_adding_the_first_eV": {"r²SCAN+rVV10": 0.23, "rev-vdW-DF2": 0.34, "optB88-vdW": 0.24, "HSE06-D3(BJ)": 0.04, "ωB97M-V": 0.19, "spread": "0.30 eV (130%)"}, "loss_by_heat": {"equation": "C₆H₆N* + H* → aniline", "doubts": ["Some of these results are doubtful; see the notes after them."], "reaction_energy_with_the_by_product_in_the_gas_eV": {"r²SCAN+rVV10": 1.11, "rev-vdW-DF2": 0.84, "optB88-vdW": 1.06, "HSE06-D3(BJ)": 1.26, "ωB97M-V": 1.13, "spread": "0.42 eV (38%)"}, "vibrations": "calculated and estimated", "log10_rate_per_molecule_per_second": {"r²SCAN+rVV10": [4.8, 6.9], "rev-vdW-DF2": [4.3, 6.7, 8.0], "optB88-vdW": [0.9, 4.2, 6.4], "HSE06-D3(BJ)": [0.2, 3.6, 5.9], "ωB97M-V": [0.3, 3.7, 6.0]}, "notes_on_the_results": {"doubts": ["A stretch of its way has no located saddle, and a higher one may lie there.", "Its top has no imaginary vibration among the atoms that were moved, so it's very flat, or needs more of the face to move.", "The layer is crowded, in that its weakest molecule gains 0.5 eV less than a lone one in r²SCAN+rVV10. Any one molecule's loss can relieve that, so a fast loss may only thin the layer."]}}, "loss_by_H₂O": {"equation": "C₆H₆N* + H₂O → aniline + OH*", "doubts": ["Some of these results are doubtful; see the notes after them."], "reaction_energy_with_the_by_product_in_the_gas_eV": {"r²SCAN+rVV10": -0.2, "rev-vdW-DF2": -0.23, "optB88-vdW": -0.03, "HSE06-D3(BJ)": 0.04, "ωB97M-V": -0.04, "spread": "0.27 eV (135%)"}, "vibrations": "calculated", "log10_rate_per_molecule_per_second": {"r²SCAN+rVV10": [4.2, 4.4, 4.0], "rev-vdW-DF2": [3.8, 3.4, 3.1], "optB88-vdW": [4.4, 4.0, 3.7], "HSE06-D3(BJ)": [3.1, 2.9, 2.7], "ωB97M-V": [3.3, 3.4, 3.1]}, "notes_on_the_results": {"doubts": ["A stretch of its way has no located saddle, and a higher one may lie there.", "One of its bonds parts where no saddle was located, so its saddle is that of another stage.", "The layer is crowded, in that its weakest molecule gains 0.5 eV less than a lone one in r²SCAN+rVV10. Any one molecule's loss can relieve that, so a fast loss may only thin the layer."]}}, "notes_on_the_results": {"doubts": ["At 200 °C, with the inhibitor at 100 Pa and what it gives off at 0.1 Pa, this layer's free energy is about 1.2 eV a cell above that of the clean face, by r²SCAN+rVV10 and a lone molecule's thermal terms. So it would fill only with more of the inhibitor, or less of that gas."]}}}, "precursor_on_a_full_layer": {"Cu(111)": {"note": "These take the layer as given, though r²SCAN+rVV10 doesn't show it to stay at 350 °C.", "cell": "1.48 nm², with 212 atoms in the slab and its layer, 2×2 k-points and a cutoff of 540 eV", "not_searched": ["The products of scission of its Hf–OiPr bond didn't keep their bonds as DFT relaxed them."], "whole_molecule": {"held_by": "no bond or hydrogen bond, going by distances", "shortest_distances_Å": {"its Hf to an inhibitor's H": 3.18}, "height_of_its_Hf_above_the_undisturbed_layer's_highest_heavy_atom_Å": 3.6, "bader_charge_of_the_bound_molecule_e": -0.01, "binding_energy_eV": {"r²SCAN+rVV10": -0.81, "rev-vdW-DF2": -0.73}, "vibrations": "estimated", "desorption": {"log10_rate_constant_per_second": {"r²SCAN+rVV10": [11.6, "at once", "at once"], "rev-vdW-DF2": [12.5, "at once", "at once"], "optB88-vdW": [8.1, 10.3, 11.9], "spread": [4.4, null, null]}}}, "fastest_reaction_by_r²SCAN+rVV10_at_250_C": {"equation": "[C₆H₆N]* + Hf(OiPr)₄ → OiPr* + [C₆H₆N]Hf(OiPr)₃, where the inhibitor's group is in square brackets", "doubts": ["Some of these results are doubtful; see the notes after them."], "sort": "an attack at the N that anchors the inhibitor, with a ligand going to the face's Cu", "lengths_at_its_top_Å": {"Hf–O, parting": 3.02, "Hf–N, forming": 2.26}, "vibrations": "estimated", "log10_prefactor_per_second_at_250_C": 12.5, "notes_on_the_results": {"doubts": ["Its saddle wasn't followed down to the reactants and the products.", "The surface without what leaves was built afresh from the undisturbed layer, which gave a lower form than the search's own. No path to that form was searched.", "The search drew one of the face's own Cu atoms 7.5 Å up, and the energies include that. No barrier to that was calculated.", "The search drew one of the face's own Cu atoms 8.0 Å up in the products, and the energies include that. No barrier to that was calculated."]}}, "other_reactions": [{"equation": "Hf(OiPr)₄ → C₁₂H₂₇HfO₄* + H*, by C–H scission", "doubts": ["Its way in between the inhibitors wasn't followed all the way from the gas, and may have a higher point.", "Some of these results are doubtful; see the notes after them."], "notes_on_the_results": {"doubts": ["Its saddle wasn't followed down to the reactants and the products.", "The search moved inhibitors by up to 1.9 Å across the face, and the energies include that. No barrier to those moves was calculated, so the layer may block more than this shows.", "The search drew one of the face's own Cu atoms 6.1 Å up, and the energies include that. No barrier to that was calculated.", "The search drew one of the face's own Cu atoms 5.9 Å up in the products, and the energies include that. No barrier to that was calculated."]}}]}, "HfO₂": {"note": "These take the layer as given, though r²SCAN+rVV10 doesn't show it to stay at 150 or 250 or 350 °C.", "cell": "1.19 nm², with 160 atoms in the slab and its layer, 1×1 k-points and a cutoff of 540 eV", "doubts": ["Some of these results are doubtful; see the notes after them."], "not_searched": ["The clean face's reaction Hf(OiPr)₄ → Hf(OiPr)₃* + OiPr* wasn't searched here."], "whole_molecule": {"held_by": "no bond or hydrogen bond, going by distances", "shortest_distances_Å": {"its Hf to an inhibitor's H": 3.03}, "bader_charge_of_the_bound_molecule_e": -0.01, "binding_energy_eV": {"r²SCAN+rVV10": -1.05, "rev-vdW-DF2": -0.88, "optB88-vdW": -1.39, "HSE06-D3(BJ)": -1.05, "ωB97M-V": -1.22, "spread": "0.51 eV (49%)"}, "vibrations": "estimated", "desorption": {"log10_prefactor_per_second_at_250_C": 19.9, "log10_rate_constant_per_second": {"r²SCAN+rVV10": [8.6, 10.8, 12.3], "rev-vdW-DF2": [10.8, 12.5, "at once"], "optB88-vdW": [4.7, 7.6, 9.6], "HSE06-D3(BJ)": [8.7, 10.9, 12.3], "ωB97M-V": [6.6, 9.2, 10.9], "spread": [6.1, 4.9, null]}}}, "fastest_reaction_by_r²SCAN+rVV10_at_250_C": {"equation": "O–H* + Hf(OiPr)₄ → O–Hf(OiPr)₃* + iPrOH", "doubts": ["Some of these results are doubtful; see the notes after them."], "sort": "exchange of its OiPr with the face's O–H", "lengths_at_its_top_Å": {"O–H, parting": 1.19, "H–O, forming": 1.24, "Hf–O, forming": 2.28}, "desorption_barrier_of_the_by_product_eV": {"r²SCAN+rVV10": 0.59, "rev-vdW-DF2": 0.52, "optB88-vdW": 0.74, "HSE06-D3(BJ)": 0.5, "ωB97M-V": 0.64, "spread": "0.24 eV (41%)"}, "vibrations": "calculated and estimated", "log10_prefactor_per_second_at_250_C": 10.9, "notes_on_the_results": {"doubts": ["Its saddle wasn't followed down to the reactants and the products.", "The search drew one of the face's own O atoms 2.8 Å up, and the energies include that. No barrier to that was calculated.", "The search drew one of the face's own O atoms 2.8 Å up in the products, and the energies include that. No barrier to that was calculated.", "Other bonds changed too, or an inhibitor was pushed up, and the energies include that."]}}, "notes_on_the_results": {"doubts": ["The bound precursor comes within 2.3 Å of its periodic image, so its energy includes that contact."]}}}, "precursor_on_a_layer_with_one_molecule_missing": {"Cu(111)": {"note": "These take the layer as given, though r²SCAN+rVV10 doesn't show it to stay at 350 °C.", "cell": "1.48 nm², with 199 atoms in the slab and its layer, 2×2 k-points and a cutoff of 540 eV", "whole_molecule": {"held_by": "no bond or hydrogen bond, going by distances", "shortest_distances_Å": {"its O to an inhibitor's H": 2.35}, "height_of_its_Hf_above_the_undisturbed_layer's_highest_heavy_atom_Å": 3.5, "bader_charge_of_the_bound_molecule_e": 0.0, "binding_energy_eV": {"r²SCAN+rVV10": -0.87, "rev-vdW-DF2": -0.79, "optB88-vdW": -1.2, "spread": "0.41 eV (47%)"}, "vibrations": "estimated", "desorption": {"log10_prefactor_per_second_at_250_C": 19.9, "log10_rate_constant_per_second": {"r²SCAN+rVV10": [10.8, 12.6, "at once"], "rev-vdW-DF2": [11.7, "at once", "at once"], "optB88-vdW": [6.9, 9.4, 11.1], "spread": [4.8, null, null]}}}, "fastest_reaction_by_r²SCAN+rVV10_at_250_C": {"equation": "Hf(OiPr)₄ → C₁₂H₂₇HfO₄* + H*, by C–H scission", "doubts": ["Some of these results are doubtful; see the notes after them."], "sort": "scission of one of its C–H bonds", "lengths_at_its_top_Å": {"C–H, parting": 1.88}, "reaction_energy_eV": {"r²SCAN+rVV10": 0.17, "rev-vdW-DF2": 0.8, "optB88-vdW": 0.38, "spread": "0.63 eV (371%)"}, "vibrations": "estimated", "log10_prefactor_per_second_at_250_C": 9.9, "notes_on_the_results": {"doubts": ["By r²SCAN+rVV10 at 250 °C its H could return within a second, so its rate holds only if that H is carried off."]}}}, "HfO₂": {"note": "These take the layer as given, though r²SCAN+rVV10 doesn't show it to stay at 150 or 250 or 350 °C.", "cell": "1.19 nm², with 149 atoms in the slab and its layer, 1×1 k-points and a cutoff of 540 eV", "doubts": ["Some of these results are doubtful; see the notes after them."], "not_searched": ["The clean face's reaction Hf(OiPr)₄ → Hf(OiPr)₃* + OiPr* wasn't searched here."], "whole_molecule": {"held_by": "no bond or hydrogen bond, going by distances", "shortest_distances_Å": {"its Hf to an inhibitor's H": 3.06}, "bader_charge_of_the_bound_molecule_e": -0.01, "binding_energy_eV": {"r²SCAN+rVV10": -1.09, "rev-vdW-DF2": -0.93, "optB88-vdW": -1.41, "HSE06-D3(BJ)": -1.15, "ωB97M-V": -1.27, "spread": "0.48 eV (44%)"}, "vibrations": "estimated", "desorption": {"log10_prefactor_per_second_at_250_C": 19.9, "log10_rate_constant_per_second": {"r²SCAN+rVV10": [8.2, 10.4, 11.9], "rev-vdW-DF2": [10.2, 12.0, "at once"], "optB88-vdW": [4.4, 7.3, 9.3], "HSE06-D3(BJ)": [7.5, 9.9, 11.5], "ωB97M-V": [6.1, 8.7, 10.5], "spread": [5.8, 4.7, null]}}}, "notes_on_the_results": {"doubts": ["The bound precursor comes within 2.5 Å of its periodic image, so its energy includes that contact."]}}}, "comparison": {"about": "These are calculated steps on ideal slabs, and no forecast of whether or where a film grows, even where the methods agree. A rule that we built on such steps called 22 of 50 published cases of selective deposition rightly (44%), where always saying “no selectivity” gets 25. What follows comes from the same states as the rates above. The precursor's uptake is how often an empty site gains it for at least a second. Where the bound molecule stays that long, every collision is assumed to count, less any that a calculated saddle before that state turns back. Otherwise it's the collisions times the chance of its likeliest reaction that leaves its central atom there. It has a range where a product can fall back or carry that atom off, or where the whole molecule, if it ignored its neighbours, would fill most sites but leaves within a second, as the further step that uses that state up takes a second or no time. Where r²SCAN+rVV10 has a by-product leave within that second, its calculated exit is the further step, and gives no range. By our own criterion the inhibitor stays where a lone molecule takes the layer's form within 100 s at 100 Pa, and then can't return to the gas within a second. A form that loses an H to a metal, or an acidic one to a bare metallic nitride's N or a metal's adsorbed O (whose hop to the metal is assumed), stays instead unless it's over 0.2 eV uphill in free energy, with that H adsorbed or gone as H₂ at 0.1 Pa, and always where we lack the H's energy. The layer is then taken to be complete, unless heat removes one of its molecules, or takes one over the top of a scission on a metal (other than a β hydrogen's), within a second, which may only thin it, and the precursor then has no rate. Nor has it where a form that wouldn't last crosses such a top, or loses one of two fragments other than H, sooner than it returns to the gas. Otherwise, where no form stays the surface is taken to be clean, though a few molecules may still break there, and where only another form does, whose layer wasn't calculated, the precursor has no rate. A layer is full by our own cut-off on what a further molecule gains, and a missing molecule's site is as it was before the inhibitor came. Further bonds, cross-links and reactions of a molecule's leftover ligands are left out, and only a few sorts of loss were searched. A form that has given off a by-product is assumed not to return, though on a hydroxylated oxide it might, by taking a neighbouring OH's proton.", "the_inhibitor's_fate": {"Cu(111)": {"note": "These leave out its decomposition, which has no calculated rate.", "r²SCAN+rVV10": ["stays but may not fill its layer", "stays only if its by-product can't return", "doesn't stay"], "rev-vdW-DF2": ["doesn't stay", "doesn't stay", "doesn't stay"], "optB88-vdW": ["doesn't stay", "doesn't stay", "doesn't stay"]}, "HfO₂": {"r²SCAN+rVV10": ["thins or decomposes", "thins or decomposes", "thins or decomposes"], "rev-vdW-DF2": ["thins or decomposes", "thins or decomposes", "thins or decomposes"], "optB88-vdW": ["thins or decomposes", "thins or decomposes", "thins or decomposes"], "HSE06-D3(BJ)": ["thins or decomposes", "thins or decomposes", "thins or decomposes"], "ωB97M-V": ["reacts too slowly to stay", "thins or decomposes", "thins or decomposes"]}}, "log10_of_the_precursor's_uptake_on_Cu(111)_over_that_on_HfO₂": {"without the inhibitor": {"r²SCAN+rVV10": [0.0, 0.0, 0.0], "rev-vdW-DF2": ["-1.2 to 0.0", "-2.4 to -0.7", "-3.1 to -1.7"], "optB88-vdW": [0.0, -0.1, -0.8], "spread": [1.2, 2.4, 3.1]}}, "at_250_C": {"the inhibitor": "By r²SCAN+rVV10, on Cu(111) the inhibitor stays only if its by-product can't return, and on HfO₂ it thins or decomposes. On Cu(111) the layer's form lasts only if the H that it loses is carried off. On Cu(111) H₂O removes a better-held molecule of the layer in about 10^-1 s (C₆H₆N* + H₂O → aniline + OH*, +0.2 eV), which may only thin it, as it's crowded. What that leaves can differ from the calculated gap. On Cu(111) the full layer's free energy is about 1.7 eV a cell above that of the clean face, with its by-product at 0.1 Pa, so it may not fill. On Cu(111) no rate is given for the layer's loss by heat. On HfO₂ heat removes a better-held molecule of the layer in very roughly 10^-5 s (C₆H₆N* + H* → aniline, +1.1 eV). What that leaves can differ from the calculated gap. On HfO₂ H₂O removes a better-held molecule of the layer in very roughly 10^-4 s (C₆H₆N* + H₂O → aniline + OH*, -0.2 eV). What that leaves can differ from the calculated gap. By rev-vdW-DF2 and optB88-vdW, on Cu(111) it doesn't stay.", "without the inhibitor": "By r²SCAN+rVV10, on Cu(111) the precursor is taken up by reacting (Hf(OiPr)₄ → C₁₂H₂₇HfO₄* + H*, by C–H scission), at about 10^4 s⁻¹. On Cu(111) that holds only if the H that it loses doesn't return, which is unlikely unless it reacts further, as the step is uphill in free energy even with that H gone as H₂. On HfO₂ the precursor binds by 3.5 eV and stays, and is assumed to be taken up at every collision, which is an upper limit, as any barrier on its way in is left out. Its calculated uptake is within tenfold on the two by r²SCAN+rVV10 and optB88-vdW, but left undecided between the two by rev-vdW-DF2. It's over 1 s⁻¹ on both by all 3 methods."}}, "run_times": {"about": "Measured hours of all the calculations that this pair draws on, most of which other records share. A card is a GPU.", "programs": ["dft", "dft", "PET-MAD-S 1.6.0", "dft-python", "simple-dftd3 1.7"], "r²SCAN+rVV10": {"core_hours": 4098.87}, "rev-vdW-DF2": {"core_hours": 316.22}, "optB88-vdW": {"core_hours": 355.61}, "HSE06-D3(BJ)": {"core_hours": 308.0, "card_hours": 0.23}, "ωB97M-V": {"core_hours": 1675.41, "card_hours": 0.4}, "searches, and other runs": {"core_hours": 1669.33, "card_hours": 0.39}}}